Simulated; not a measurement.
{"property": "capture of carriers at a defect's level", "host": "α-quartz SiO₂", "formula": "SiO2", "space_group": "P3_221", "defect": "N on a site of O next to an interstitial F", "symbol": "N_O–F_i", "level": "(-1/-2)", "method": "Every value is calculated by DFT, and not measured, in our plane-wave PAW DFT code. Each is under its method's name: the screened hybrid HSE06; DD-r²SCAN, which is r²SCAN with a share of 1/ε∞ = 0.417 of unscreened exact exchange; the middle-range hybrid HISS; or plain r²SCAN, whose gap is too narrow. The cell has 144 sites, on r²SCAN's lattice, with one mean-value k-point and smooth cutoffs centred on 510 eV (HSE06 and HISS) and 570 eV (DD-r²SCAN and r²SCAN). Each charge's start came from a search of many sites, shapes and spins in r²SCAN and HSE06, on an earlier build. HSE06 relaxed those starts. To find two states that a downhill path joins, one charge's structure is then given the other charge and relaxed. Each method relaxed both states at those spins, and followed each along the line through the minima, with closed shells kept unpolarised. Lower electronic states were searched for at both minima's structures, and not at the other points. The points take a looser SCF tolerance than the default, which moved a test's energy by under 0.2 meV. Where the carrier leaves its orbital on the defect, the difference of the two curves is extended as a straight line. Levels have Kumagai and Oba's correction (Phys. Rev. B 89, 195205), and count from that method's own band edges. The ions beyond the cell are added, as a second vibration that a point charge displaces, to the relaxation energies, Huang–Rhys factors, light, barriers and cross-sections. Cross-sections follow Alkauskas, Yan and Van de Walle (Phys. Rev. B 90, 075202), on each method's anharmonic curves. All take HSE06's electron–phonon coupling with the bands within 26 meV of the edge, uncorrected for the cell's charge, and a point charge's Sommerfeld factor at HSE06's harmonic mean mass. That analysis is by our own code. There is no spin–orbit coupling, dispersion term, vibrational entropy or narrowing of the gap by vibrations.", "lab_check": {"result": "This kind missed most of the marks that were set before it was compared with measurements. Only its levels passed. The figures are HSE06's, mostly for Si, Ge and GaN, and no gate oxide or silicon nitride was checked.", "levels": "Passed in HSE06 and DD-r²SCAN, and missed in the other two. 55 of 57 were found, and missed by 0.13 eV on average (10% of the gap), and by up to 0.67. DD-r²SCAN's missed by 0.13, HISS's by 0.18 and r²SCAN's by 0.28. Differences within a host missed by 0.14 eV, which is 90% of their mean size, though those over 0.2 eV had the right sign in 93% of pairs. The only three in oxides (Ga₂O₃ and ZnO) were all about 0.4 eV too shallow (34 to 71% of their depth). HSE06's gaps of GaN and AlN are 8% too narrow, and the other hybrids' 5 to 16% too wide. Oxides' gaps may be further off.", "relaxation_energies": "Missed. 20 were too large by 0.17 eV on average (53% of the measured mean), as an offset and not a factor, and the other hybrids' were larger still. In GaN about 0.07 eV of that comes from how the measured ones are defined. Changes within a host were good to 28%, and those over 0.1 eV had the right sign in 96% of pairs. Ten phonon energies were 37% too low, largely as they leave out the ions beyond the cell.", "light": "Missed. All 16 energies were too low, by 0.45 eV on average (17%; DD-r²SCAN's missed by 12% and HISS's by 11%) and by up to 1.3 in ZnO, though changes over 0.2 eV within a host all had the right sign. Ten widths in GaN were within 11% on average, but their order was unreliable.", "cross_sections": "Missed badly. 30 of 44 got a value. The 16 that release under three times their relaxation energy were off by a median factor of 10, and by up to 10⁵. The other 14 were off by a median factor of about 6,000, and by up to 10¹⁰ or more, nearly all too low, as were all 7 at attractive centres.", "barriers": "Missed. The cross-sections' own had a value for only 11, which missed by 0.02 eV on average, or as much as their size. Of the 16 classical barriers on the curves, 8 were under 0.1 eV, and the rest were 0.12 to 2.3 eV. So a high barrier or a small cross-section here doesn't show that the real capture is slow."}, "known_error": "A random sample, of 69 levels of 25 defects, was repeated in HSE06 in a cell about twice as large, at one k-point. In gaps over 2 eV the levels moved by 0.3% of the gap on average, the relaxation energies by 1.5% of their mean and the barriers by 5% of theirs. In narrower gaps those were 1.3%, 7% and 27%, the last mostly in a few cases. Cross-sections typically moved under twofold, but at worst by over 10⁵ (in Ge). By the later, fuller set of those repeats, about one in nine distances between the minima, and one in seven Huang–Rhys factors, moved by 10% or more. Searching 26 crossings in all coordinates changed their barriers by about 20% of their mean, and lowered 5 by over 0.1 eV. In a small cell, VASP's HSE06 repeated 172 sums of the two relaxation energies to 0.3% of their mean in the wider gaps, and to 0.5% in the narrower. In one more it ended in another electronic state, and was 55% higher. A barrier that rests on an extended curve is rough. Searching 61 defects again, with three times the random moves, found a lower state at 7 of their 183 stable charges (4%).", "definitions": "Q is the mass-weighted distance along the straight line from the higher charge's minimum (x = 0) to the lower's (x = 1). A charge's relaxation energy is its energy at the other's structure above its own minimum. Its phonon energy is from the cell's curvature along Q about that minimum, and its Huang–Rhys factor counts the phonons in its relaxation. A barrier on the curves is the least classical energy at which the two states meet, with the carrier at its band's edge. Tunnelling or a crossing off the line can make a real activation energy far lower, and a repulsive centre's field adds to it. Marcus's is (released − λ)²/4λ, for the mean relaxation energy λ, where the two are within twofold. A capture is inverted if it releases more than the final charge's relaxation energy. Light's energies are vertical ones, between the level and that band's edge. They're given where they lie in the gap and both charges keep the carrier on the defect, and don't show that it glows. A width is at half height, for a Gaussian. It takes one vibration along the line for all those in the cell, and so is narrower than they would give wherever soft and stiff ones both take part. A cross-section is for direct capture by many phonons alone, into one final structure, and is the coefficient over √(3kT/m), with the density-of-states mass. It leaves out capture through excited or hydrogen-like states, other vibrations, Auger capture and light, so a real one can be far larger. The carrier is taken to be in its band, though many oxides trap holes by themselves. A host's atom between the sites, with an empty site beside it, has sometimes just swung aside by about 1 Å, with its bonds whole. A small v is a vacancy.", "notes_with_values_in_HSE06_unless_they_name_another_method": ["Some of these results are doubtful; see the notes after them."], "band_gap_eV": {"HSE06": 7.82, "DD-r²SCAN": 10.58, "HISS": 8.97, "r²SCAN": 6.61}, "level_above_valence_band_eV": {"HSE06": 4.76, "DD-r²SCAN": 6.64, "HISS": 5.54, "r²SCAN": 3.94}, "distance_between_the_minima_u½Å": {"HSE06": 12.93, "DD-r²SCAN": 11.65, "HISS": 12.4, "r²SCAN": 13.3}, "longest_move_of_an_atom_Å": {"HSE06": 2.23, "DD-r²SCAN": 1.95, "HISS": 2.09, "r²SCAN": 2.3}, "part_of_each_relaxation_energy_from_ions_beyond_the_cell_eV": 0.33, "states": [{"charge": -1, "net_spin_μB": 1, "structure_in_HSE06": "One F lies between the sites, with 1 Si at 1.72 Å and 1 N at 2.23 Å. One N lies 0.37 Å from a 2-fold site of O, with 2 Si at 1.69 to 1.73 Å. Those two atoms are 2.23 Å apart.", "relaxation_energy_eV": {"HSE06": 1.61, "DD-r²SCAN": 1.65, "HISS": 1.66, "r²SCAN": 1.57}, "phonon_energy_meV": {"HSE06": 26, "DD-r²SCAN": 27, "HISS": 26, "r²SCAN": 26}, "Huang_Rhys_factor": {"HSE06": 52.0, "DD-r²SCAN": 52.0, "HISS": 54.0, "r²SCAN": 51.0}}, {"charge": -2, "net_spin_μB": 0, "structure_in_HSE06": "One F lies between the sites, with 1 Si at 1.67 Å. One N lies 0.30 Å from a 2-fold site of O, with 2 Si at 1.61 Å. Those two atoms are 3.39 Å apart.", "relaxation_energy_eV": {"HSE06": 2.43, "DD-r²SCAN": 2.55, "HISS": 2.52, "r²SCAN": 2.38}, "phonon_energy_meV": {"HSE06": 30, "DD-r²SCAN": 32, "HISS": 31, "r²SCAN": 30}, "Huang_Rhys_factor": {"HSE06": 72.0, "DD-r²SCAN": 73.0, "HISS": 74.0, "r²SCAN": 70.0}}], "electron_capture": {"reaction": "N_O–F_i(-1) + e⁻ → N_O–F_i(-2)", "centre": "repulsive", "energy_released_eV": {"HSE06": 3.06, "DD-r²SCAN": 3.94, "HISS": 3.43, "r²SCAN": 2.67}, "barrier_on_the_curves_eV": {"r²SCAN": 0.04}, "Marcus's_barrier_eV": {"HSE06": 0.13, "DD-r²SCAN": 0.4, "HISS": 0.22, "r²SCAN": 0.06}, "emitted_light_eV": {"HSE06": 0.63, "DD-r²SCAN": 1.39, "HISS": 0.92, "r²SCAN": 0.29}, "its_width_at_0_K_eV": {"HSE06": 0.5, "DD-r²SCAN": 0.52, "HISS": 0.51}, "absorbed_light_that_frees_the_carrier_eV": {"HSE06": 4.68, "DD-r²SCAN": 5.6, "HISS": 5.09, "r²SCAN": 4.24}, "doubts_on_the_cross_section": "With the coupling at N_O–F_i(-1) instead, HSE06 gives 3.5e-23 cm². A point charge overstates the repulsion of so heavy or weakly screened a carrier.", "direct_multiphonon_cross_section_at_300_K_cm²": {"HSE06": 6.3e-20, "DD-r²SCAN": 2.2e-23, "HISS": 4.9e-21, "r²SCAN": 7.2e-19}, "its_range_among_the_hybrids_in_decades": 3.5, "in_HSE06": {"coupling_eV_per_u½Å": 0.013, "coupling_taken_at": "N_O–F_i(-2)", "Sommerfeld_factor_at_300_K": 3.5e-05, "coefficient_at_300_K_cm³_per_s": 1e-12, "cross_section_cm²": {"150 K": 2.4e-21, "450 K": 3.3e-19}, "its_activation_energy_near_300_K_eV": 0.11}}, "hole_capture": {"reaction": "N_O–F_i(-2) + h⁺ → N_O–F_i(-1)", "centre": "attractive", "energy_released_eV": {"HSE06": 4.76, "DD-r²SCAN": 6.64, "HISS": 5.54, "r²SCAN": 3.94}, "barrier_on_the_curves_eV": {"HSE06": "not found, as the level stops moving", "DD-r²SCAN": "not found, as the level stops moving", "HISS": "not found, as the level stops moving", "r²SCAN": "not found, as the level stops moving"}, "Marcus's_barrier_eV": {"HSE06": 0.93, "DD-r²SCAN": 2.45, "HISS": 1.43, "r²SCAN": 0.49}, "emitted_light_eV": {"HSE06": 3.15, "DD-r²SCAN": 4.99, "HISS": 3.88, "r²SCAN": 2.37}, "its_width_at_0_K_eV": {"HSE06": 0.48, "DD-r²SCAN": 0.48, "HISS": 0.48, "r²SCAN": 0.48}, "absorbed_light_that_frees_the_carrier_eV": {"HSE06": 7.19, "DD-r²SCAN": 9.19, "HISS": 8.06, "r²SCAN": 6.32}, "no_cross_section": "The curves give none."}, "agreement_between_methods": {"the_level_lies": {"in the gap's upper half": "HSE06, DD-r²SCAN, HISS and r²SCAN"}, "the_electron's_capture_is": {"inverted": "HSE06, DD-r²SCAN, HISS and r²SCAN"}, "the_hole's_capture_is": {"inverted": "HSE06, DD-r²SCAN, HISS and r²SCAN"}, "range_of_λ_among_the_hybrids_as_percent_of_its_mean": 4}, "atoms_in_HSE06": {"orbital_that_takes_the_carrier": "By Löwdin's projections at x = 0.5 and one k-point, which can make like atoms differ, it has 75% on N1 (mostly p) and 8% on F1 (mostly p), and 0% on the half of the atoms that is furthest from the defect.", "bonds_and_near_distances_that_change_most_Å_from_-1_to_-2": ["Si3–F1 3.265 → 1.670", "Si2–F1 1.716 → 2.921", "Si2–N1 1.732 → 1.610", "Si3–O3 1.608 → 1.725", "Si1–N1 1.689 → 1.606", "Si2–O2 1.723 → 1.647"], "columns": "atom | place at x = 0, in Å from the defect's middle | move to x = 1, in Å | moments at x = 0 and 1, in μB | Bader charges likewise", "nearest_atoms": ["F1 | 0.60 -0.89 -0.29 | -0.05 -1.85 1.24 | 0.08 0.00 | -0.85 -0.89", "N1 | -0.60 0.89 0.29 | 0.20 -0.50 -0.24 | 0.74 0.00 | -1.62 -2.33", "Si1 | -2.08 0.36 -0.35 | 0.14 -0.16 -0.07 | 0.07 0.00 | 3.30 3.29", "Si2 | 0.53 -0.04 1.20 | -0.11 0.19 0.20 | 0.03 0.00 | 3.33 3.30", "O1 | 0.02 -1.40 2.02 | -0.07 0.45 0.49 | 0.00 0.00 | -1.67 -1.68", "O2 | 0.45 1.01 2.56 | 0.00 0.44 -0.16 | 0.02 0.00 | -1.66 -1.68", "Si3 | 0.33 -4.14 -0.40 | 0.15 0.28 0.11 | 0.00 0.00 | 3.35 3.37", "O3 | 0.42 -5.34 -1.47 | 0.05 0.30 -0.07 | 0.00 0.00 | -1.68 -1.66"]}, "curves_in_HSE06": {"columns": "x | Q in u½Å | the cell's energy in eV above its own minimum, of N_O–F_i(-1) | of N_O–F_i(-2). Brackets mark a point that the curve leaves out, as one charge's electrons are changing their state there or before it, and a dash one that wasn't obtained.", "points": ["-0.43 | -5.53 | 2.627 | 5.581", "-0.32 | -4.14 | 1.417 | 4.262", "-0.21 | -2.74 | 0.606 | 3.262", "-0.10 | -1.32 | 0.139 | 2.533", "0.00 | 0.00 | 0.000 | 2.100", "0.10 | 1.29 | 0.134 | 1.907", "0.20 | 2.59 | 0.530 | 1.943", "0.30 | 3.88 | 1.129 | 2.153", "0.40 | 5.17 | 1.782 | 2.389", "0.50 | 6.46 | 2.268 | 2.437", "0.60 | 7.76 | 2.382 | 2.134", "0.70 | 9.05 | 2.121 | 1.504", "0.80 | 10.34 | 1.685 | 0.769", "0.90 | 11.64 | 1.336 | 0.205", "1.00 | 12.93 | 1.282 | 0.000", "1.08 | 14.01 | 1.516 | 0.140", "1.17 | 15.17 | 2.036 | 0.582", "1.27 | 16.47 | 2.899 | 1.381", "1.38 | 17.89 | 4.158 | 2.594"]}, "host_crystal": {"primitive_cell_Å": ["4.9192 0.0000 0.0000", "-2.4596 4.2602 0.0000", "0.0000 0.0000 5.4160"], "supercell_matrix": [[-2, 1, 0], [-2, -3, 0], [2, 1, 2]], "nearest_image_Å": 13, "means_over_directions_in_r²SCAN": {"optical_permittivity": 2.4, "static_permittivity": 4.5, "mean_longitudinal_optical_phonon_meV": 124}, "masses_of_one_band_and_valley_in_HSE06": {"electron": {"density_of_states": 0.49, "harmonic_mean": 0.49}, "hole": {"density_of_states": 4.2, "harmonic_mean": 3.0}}}, "notes_on_the_results": {"notes_with_values_in_HSE06_unless_they_name_another_method": ["In N_O–F_i(-2) the parts have moved apart.", "In the search for starts this pair at -2 lay above its separated parts at every Fermi level, so there it isn't bound, and would last only while they can't move.", "When the search's N_O–F_i(-2), which is 0.30 eV above the lowest, was given a hole, it relaxed to a state 0.10 eV above the lowest N_O–F_i(-1).", "In HSE06, DD-r²SCAN, HISS and r²SCAN the level stops moving along the line before it reaches the valence band. An excited state, which an extended curve may follow, or other motions could still take it there, so this doesn't show that holes are captured slowly.", "In HSE06, DD-r²SCAN, HISS and r²SCAN a curve has a hump between the minima, so the straight line is a poor path, and its barriers, phonon energies and cross-sections may be far off.", "A level that involves a strongly relaxed state can depend on the cell. "]}, "run_times": ["HSE06 relaxation and search for lower electronic states in our DFT code, 4 runs (145 atoms): 21 to 49 s each on one H100.", "HSE06 in our DFT code: both charges' relaxations, the points of both curves, and the searches for lower electronic states (145 atoms): 173 s on one H100.", "HSE06 relaxation of the perfect supercell, and band edges in the primitive cell, in our DFT code (144 atoms): 15 s on one H200.", "HSE06 electron–phonon couplings with the band edges in our DFT code (145 atoms): 110 s on one H100.", "DD-r²SCAN in our DFT code: both charges' relaxations, the points of both curves, and the searches for lower electronic states (145 atoms): 387 s on one H100.", "DD-r²SCAN relaxation of the perfect supercell, and band edges in the primitive cell, in our DFT code (144 atoms): 16 s on one H200.", "HISS in our DFT code: both charges' relaxations, the points of both curves, and the searches for lower electronic states (145 atoms): 307 s on one H100.", "HISS relaxation of the perfect supercell, and band edges in the primitive cell, in our DFT code (144 atoms): 24 s on one H200.", "r²SCAN in our DFT code: both charges' relaxations, the points of both curves, and the searches for lower electronic states (145 atoms): 826 s on 32 vCPUs (AMD EPYC 9755).", "r²SCAN relaxation of the perfect supercell, and band edges in the primitive cell, in our DFT code (144 atoms): 10 s on 32 vCPUs (AMD EPYC)."]}